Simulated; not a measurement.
{"formula": "V2O5", "space_group": "Pmmn", "property": "point defect", "of": {"defect": "Si on V's site"}, "method": {"name": "HSE06 supercell at one k-point, with the atoms relaxed from where r²SCAN+rVV10 left them after a search in PBEsol, and corrected for its size, with r²SCAN+rVV10's changes of energy in a larger supercell of 224 atoms", "program": "VASP 6.6.1, with our DFT code for the band gap and the permittivities, and pydefect 0.10.1 for the correction", "known_error": "Only two deep acceptors' levels were checked, which were 0.06 and 0.13 eV deeper than measured; those tests had no larger supercell and no relaxation in the hybrid."}, "notes": ["Charges from +3 to −1 were calculated, in a supercell of 112 atoms whose images lie 11.0 Å apart. There, at one mean-value k-point, away from Γ, VASP relaxed 26 defect structures with PBEsol, and then, with r²SCAN+rVV10, the best at each charge that the defect held. A relaxation stops, often at its first step in the second functional, once it is predicted to gain under 4 meV more in the first or 8 meV in the second, and that gain is counted. One that runs out of steps may have up to 50 meV left. The size correction (after Kumagai and Oba) uses a static permittivity of 5 to 27 by axis.", "This Si has no valence electron left to give once the defect's charge is −1, so at +1 the further holes are on the host's atoms. Only the nearest neighbours are listed, so longer bonds may be left out.", "In such a compound of V, HSE06's gap may be too wide as well as too narrow, and the levels' depths err with it.", "The remaining notes are on the crystal's structure and ground state.", "A real form can lie above another if it is made at high pressure or temperature. DFT can also misrank two forms, as r²SCAN puts rutile above anatase, and hcp Co above bcc.", "In our tests on thirteen oxides of pentavalent V, the gap in r²SCAN was from 13% narrower than the measured one to 30% wider, and more often wider."], "caution": "Some of these results are doubtful; see the notes after them.", "structure": {"origin_choice": 2, "cell": {"a": 3.535, "b": 11.564, "c": 4.222}, "sites": [["V", "4e", 0.25, 0.1018, 0.1118], ["O", "2a", 0.25, 0.25, 1.0064], ["O", "4e", 0.25, 0.1032, 0.4852], ["O", "4e", 0.25, 0.5687, 0.9962]], "relaxed_in": "r²SCAN+rVV10", "starting_structure": "a calculated one from the Materials Project"}, "values": {"host_band_gap_eV": 3.37, "stable_charges": [2, 1, 0, -1], "further_charges_may_be_stable": true, "transition_levels": [{"charges": "+2/+1", "above_valence_band_eV": 1.39, "below_conduction_band_eV": 1.99}, {"charges": "+1/0", "above_valence_band_eV": 1.8, "below_conduction_band_eV": 1.57}, {"charges": "0/-1", "above_valence_band_eV": 2.16, "below_conduction_band_eV": 1.21}], "capture_of_a_carrier": {"charge_before": -1, "captures": "hole", "zero_phonon_line_eV": 2.16, "relaxation_energy_eV": 1.41, "mean_phonon_energy_meV": 65, "huang_rhys_factor": 21.7, "classical_barrier_to_nonradiative_capture_eV": 0.1, "emission_peak_if_radiative_eV": null, "emission_width_at_300_K_eV": null}}, "ground_state": {"method": "r²SCAN+rVV10", "program": "our DFT code", "energy_above_hull_meV_per_atom": 13, "magnetic_order": "none"}, "notes_on_the_results": {"notes": ["VASP then relaxed the perfect cell and five of the defect's structures in HSE06, on the same lattice but without dispersion forces. The perfect cell's atoms moved by up to 0.03 Å, which gained 0.65 eV, and the defect's structures were given the same moves beforehand. The valence-band top is the perfect cell's highest level, moved by r²SCAN's step from its k-point to the true top. The gap of 3.37 eV is HSE06's by our DFT code on r²SCAN's structure, plus the 0.11 eV by which relaxing widened it at the cell's k-point.", "With r²SCAN+rVV10, VASP also relaxed the states that are stable or nearly so in a larger supercell, of 224 atoms whose images lie 14.3 Å apart, and corrected them likewise. That changed their energies by +0.01 eV at +2, 0.00 eV at +1, −0.02 eV at 0 and 0.00 eV at −1. HSE06 wasn't run in that cell, and its energies at those charges are given the same changes.", "As the Fermi level rises through the gap, the defect's charge goes from +2 to +1, then 0, then −1. (+2/+1) lies 1.39 eV above the valence-band top and 1.99 eV below the conduction-band bottom. (+1/0) lies 1.80 eV above the valence-band top and 1.57 eV below the conduction-band bottom. (0/−1) lies 2.16 eV above the valence-band top and 1.21 eV below the conduction-band bottom.", "Counting from the valence-band top, the study from r²SCAN+rVV10's energies, in HSE06's gap of 3.26 eV on r²SCAN's structure, has (+2/+1) at 1.17 eV; (+1/0) at 1.56 eV; (0/−1) at 1.96 eV.", "At a charge of −1, it has 5 O at 1.58 to 1.82 Å, where V had 4 O at 1.55 to 1.86 Å, and lies 0.3 Å off the site. At a charge of 0, with one unpaired electron and 84% of the atoms' spin on one O, it has 5 O at 1.69 to 1.77 Å, where V had 4 O at 1.55 to 1.86 Å. At a charge of +1, it has 6 O at 1.72 to 1.82 Å, where V had 4 O at 1.55 to 1.86 Å, and lies 0.7 Å off the site, and one O atom has moved 1.0 Å off its site, and two O have formed a bond of 1.47 Å. At a charge of +2, with one unpaired electron and 93% of the atoms' spin on two O, it has 6 O at 1.69 to 1.89 Å, where V had 4 O at 1.55 to 1.86 Å, and lies 0.9 Å off the site, and one O atom has moved 1.1 Å off its site, and two O have formed a bond of 1.34 Å.", "At a charge of +3 the run of a structure that isn't among the stable ones in r²SCAN didn't finish soundly, and is left out.", "The defect's own relaxation in HSE06 gained 0.07 eV at +2, 0.03 eV at +1, 0.06 eV at 0 and 0.03 eV at −1.", "At a charge of −1 the defect can capture a hole from the valence-band top, which frees 2.16 eV. The atoms then move, by 3.3 amu^½ Å in mass-weighted distance, and give 1.41 eV to phonons, so the emission peaks at 0.75 eV. Of that relaxation, 0.22 eV is the correction for the cell's size, mostly for the ions' polarisation beyond it. The motion and its forces are only those within the cell. By the forces that set off that motion, the phonons' mean energy is 65 meV, and so the Huang–Rhys factor is 22. That makes the band 0.71 eV wide at half its height in the cold, and 0.77 eV at 300 K. The two states' parabolas cross 0.10 eV up, which is the classical barrier to capture without light. Any error in HSE06's gap passes into these energies. Stiff modes rule the phonons' mean energy, so the Huang–Rhys factor is a lower bound. By these energies so much of what the capture frees goes to phonons that it would hardly give light, so its peak and width are only for information. In our one test, HSE06 put the emission of C in GaN 0.6 eV too low.", "The remaining notes are on the crystal's structure and ground state.", "The crystal's relaxation moved far from the starting structure.", "The crystal lies 13 meV per atom above another structure of this formula, one from our own calculations in space group P4/n."]}, "run_times": {"this_property": ["Our DFT code, r²SCAN single point, 2 runs (14 atoms): 8 s (48 k-points) and 14 s (224 k-points) on 4 vCPUs (AMD EPYC).", "Our DFT code, r²SCAN single point with band energies (14 atoms, 48 k-points, bands at 97 k-points): 6 s on 16 vCPUs (AMD EPYC).", "Our DFT code, r²SCAN single point with band energies, 3 runs (14 atoms): from 8 s (48 k-points, bands at 8 k-points) to 13 s (120 k-points, bands at 4 k-points) on 4 vCPUs (AMD EPYC), summing to 31 s.", "Our DFT code, HSE06 single point with band energies (14 atoms, 64 k-points, bands at 3 k-points): 50 s on 16 vCPUs (AMD EPYC).", "Our DFT code, r²SCAN DFPT Γ-point phonons, permittivity and Born charges with their ground state (14 atoms, 100 k-points, further k-points of its own for the field's response): 26 s on 16 vCPUs (AMD EPYC).", "pydefect, finite-size charge corrections, 35 runs: 2 to 5 s each on 4 vCPUs, summing to 1.8 min.", "Its runs, timed or not, include those on the perfect crystal, and the semilocal search for the defect's structures."]}}